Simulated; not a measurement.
{"formula": "C17H15NO4", "space_group": "P1", "property": "band gap under pressure", "method": {"name": "r²SCAN+rVV10, from cells of slightly less and more volume with the shape and atoms relaxed, at 0 K", "program": "dft", "known_error": "In our tests of r²SCAN on nine mostly stiff crystals without moments, the gap's dE/d ln V was on average 1.0 eV from the measured one and its dE/dP 7 meV per GPa, though a soft crystal's error per GPa can be many times that."}, "notes": ["Its molecules, chains or layers are only weakly bound to one another, so the modulus, and any slope per GPa, is rough.", "The remaining notes are on the crystal's structure and ground state.", "In a crystal of molecules, the gap in r²SCAN+rVV10 was typically 35 to 45% narrower than by G₀W₀ in our tests."], "structure": {"cell": {"a": 6.147, "b": 7.513, "c": 7.818, "alpha": 69.74, "beta": 87.3, "gamma": 88.88}, "sites": [["C", "1a", 0, 0, 0], ["C", "1a", 0.0355, 0.6569, 0.7414], ["C", "1a", 0.0623, 0.3195, 0.7471], ["C", "1a", 0.0933, 0.4539, 0.8592], ["C", "1a", 0.074, 0.8224, 0.1048], ["C", "1a", 0.1145, 0.9515, 0.4826], ["C", "1a", 0.133, 0.1215, 0.8595], ["C", "1a", 0.1858, 0.7726, 0.5946], ["C", "1a", 0.2548, 0.0715, 0.3513], ["C", "1a", 0.2815, 0.766, 0.0657], ["C", "1a", 0.3399, 0.0589, 0.8233], ["C", "1a", 0.4, 0.716, 0.5719], ["C", "1a", 0.4163, 0.8809, 0.9246], ["C", "1a", 0.4693, 0.0155, 0.332], ["C", "1a", 0.5408, 0.8371, 0.4412], ["C", "1a", 0.78, 0.3574, 0.5171], ["C", "1a", 0.8327, 0.3284, 0.6877], ["H", "1a", 0.1713, 0.3692, 0.6259], ["H", "1a", 0.1971, 0.2086, 0.2647], ["H", "1a", 0.2639, 0.4439, 0.8964], ["H", "1a", 0.4407, 0.149, 0.7104], ["H", "1a", 0.4611, 0.58, 0.6582], ["H", "1a", 0.5804, 0.1127, 0.2329], ["H", "1a", 0.5749, 0.831, 0.8947], ["H", "1a", 0.7074, 0.7924, 0.4278], ["H", "1a", 0.612, 0.3629, 0.4788], ["H", "1a", 0.7058, 0.309, 0.7946], ["H", "1a", 0.8399, 0.4899, -0.0038], ["H", "1a", 0.8382, 0.0452, 0.0281], ["H", "1a", 0.9037, 0.3765, 0.4085], ["H", "1a", 0.9492, 0.9953, 0.5031], ["H", "1a", 0.974, 0.7267, 0.2145], ["O", "1a", 0.2654, 0.5, 0.3241], ["O", "1a", 0.5213, 0.5136, 0.1204], ["O", "1a", 0.8585, 0.7177, 0.7748], ["O", "1a", 0.9605, 0.3994, 0.0198], ["N", "1a", 0.361, 0.5813, 0.177]], "relaxed_in": "r²SCAN+rVV10", "starting_structure": "a measured one from the Crystallography Open Database"}, "values": {"gap_slope_with_pressure_meV_per_GPa": -101, "gap_slope_with_log_volume_eV": 1.26, "least_direct_gap_slope_with_log_volume_eV": 1.05, "hydrostatic_bulk_modulus_GPa": 12.5}, "ground_state": {"method": "r²SCAN+rVV10", "program": "dft", "energy_above_hull_meV_per_atom": 306, "band_gap_eV": 2.62, "magnetic_order": "none"}, "notes_on_the_results": {"notes": ["With 2% less and more volume (steps of 0.02 in ln V), and the shape and atoms relaxed, the pressure changes by +0.27 and −0.23 GPa, which is a bulk modulus of 12.5 GPa. Each 1% of volume changes a by 0.38%, b by 0.29% and c by 0.42%, and the angles too.", "The r²SCAN+rVV10 gap changes by −26 meV when squeezed and by +24 meV when stretched, so dE/d ln V is 1.26 eV and dE/dP is −100.6 meV per GPa.", "The least direct gap changes by −22 meV when squeezed and by +20 meV when stretched, so its dE/d ln V is 1.05 eV and its dE/dP is −83.9 meV per GPa.", "The remaining notes are on the crystal's structure and ground state.", "Its volume ends 9% smaller than in the measured structure from which it began. The calculation leaves out thermal and zero-point expansion."]}, "run_times": {"this_property": ["r²SCAN+rVV10 relaxation in a fixed cell, 11 runs (37 atoms, 120 k-points): from 27 s (2 steps) to 2.0 min (10 steps) on 16 vCPUs, summing to 12 min.", "r²SCAN+rVV10 single point with band energies, 3 runs (37 atoms, 36 k-points, bands at 80 k-points): 15 to 38 s each on 16 vCPUs, summing to 68 s.", "Together these used 3.6 vCPU-hours."]}}